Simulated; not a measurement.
{"formula": "Cs3Re3S4I4", "space_group": "Fm-3m", "property": "vacancy", "of": {"defect": "S vacancy", "charge": 0}, "method": {"name": "r²SCAN+rVV10 supercell, relaxed in a fixed cell", "program": "dft", "known_error": "In 25 pure metals the vacancy's energy was 0.3 eV from the measured one on average and up to 1.1 eV off, and five vacancies other than O's in compounds with a gap were 0.2 to 1.1 eV too low; no alloy or metallic compound was checked, and of magnetic compounds only two oxides, whose O vacancies were 0.3 and 0.9 eV too high."}, "notes": ["It is in a supercell of 84 atoms that repeats every 11.2 Å.", "In the compound the chemical potential of S is at most its element's, and wherever it is lower, the vacancy costs less by as much.", "Only the neutral defect was calculated, though in a crystal with a gap a charged one may cost less.", "The values leave out spin–orbit coupling.", "The remaining notes are on the crystal's structure and ground state.", "The gap in r²SCAN+rVV10 is typically 20 to 30% too narrow, by our tests.", "With spin–orbit coupling a gap in r²SCAN+rVV10 is usually too narrow, so it needn't be nearer the real one than the gap without."], "caution": "The crystal's structure or ground state is in some doubt; see the notes after the results.", "values": {"formation_energy_with_its_atom_put_in_its_element_eV": 2.95, "the_same_with_no_atom_moved_eV": 3.21, "element_as": "orthorhombic S₈ (space group Fddd)", "change_of_net_moment_muB": 0.0}, "structure": {"cell": {"a": 15.795}, "sites": [["Cs", "24d", 0, 0.25, 0.25], ["Re", "24e", 0.1159, 0, 0], ["S", "32f", 0.1076, 0.1076, 0.1076], ["I", "8c", 0.25, 0.25, 0.25], ["I", "24e", 0.2928, 0, 0]], "relaxed_in": "r²SCAN+rVV10", "starting_structure": "a measured one from the Crystallography Open Database"}, "ground_state": {"method": "r²SCAN+rVV10", "program": "dft", "energy_above_hull_meV_per_atom": 0, "magnetic_order": "none"}, "notes_on_the_results": {"notes": ["Relaxing moves the nearest atoms: 3 Re by under 0.01 Å.", "The crystal's gap in r²SCAN+rVV10 is 2.68 eV, and the vacancy leaves 2.0 electrons in it, about 0.6 eV above the valence band. Its empty levels lie down to about 0.3 eV under the conduction band.", "A learned potential (PET-OMat) gave DFT its first guess, and found no other low minimum by pushing the atoms around this vacancy.", "The remaining notes are on the crystal's structure and ground state.", "The ground state's band edges weren't searched for again with spin–orbit coupling, so its gap with that may be too wide."]}, "run_times": {"this_property": ["The learned potential PET-OMat, relaxations of a supercell with a vacancy (83 atoms, 1 defect position): 1.8 min on 16 vCPUs (AMD EPYC).", "r²SCAN+rVV10 relaxation in a fixed cell, 2 runs (4 k-points, 5 steps): 85 s (83 atoms) and 2.0 min (84 atoms) on 16 vCPUs (Intel Xeon).", "r²SCAN+rVV10 single point, 4 runs (83 atoms): from 55 s (4 k-points, spin-polarised) to 1.9 min (9 k-points) on 16 vCPUs, summing to 5.6 min.", "r²SCAN+rVV10 single point, 2 runs (28 atoms): 30 s (12 k-points) and 41 s (27 k-points) on 4 vCPUs (Intel Xeon).", "Together these used 3.0 vCPU-hours.", "Its runs, timed or not, include those on the perfect crystal, but not any shared ones behind its element's energy."]}}